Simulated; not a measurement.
{"step": "CHCHC* → CHC* + CH*", "face": "tetragonal MoSi₂(110)", "about": "Part of a network of reactions for the thermal atomic layer deposition of MoSi2 on itself. The slab was cut from the crystal at rev-vdW-DF2's lattice (a = 3.215, c = 7.867 Å), and is 6.8 Å thick, with its lowest 50% of atoms held and Mo and Si outermost. In rev-vdW-DF2 its surface energy is 8% above that of the lowest face that was tried, (112), at chemical potentials midway between those of the film's equilibria with its two neighbouring solids. In rev-vdW-DF2's tests of this slab with Cl, CO and an adatom, a finer k-mesh than the energies' moved an energy of adsorption by up to 0.005 eV (0.2%), a wider cell (where the site was the same) by 0.007 eV (0.3%), and more held layers by 0.04 eV (2.1%), where the percentages are of those energies' mean size. The film is taken to be this form of the crystal, though it may grow in another, or be amorphous.", "method": "Plane-wave PAW DFT in our DFT code. rev-vdW-DF2 made the structures and vibrations, from starts that learned potentials proposed, and r²SCAN+rVV10, optB88-vdW and RPBE are single points on those structures. optB88-vdW is close kin to rev-vdW-DF2, so their agreement shows little, and RPBE has no dispersion, so it binds large fragments too weakly. A star marks what is adsorbed. Each fragment is alone in its cell on a clean face, where a film that grows is crowded and rough. Energies are electronic, with no zero-point energy unless they say so. The slab is Mo28Si56, with its lowest 42 atoms held, in a cell of 1.25 nm² by 22.5 Å, with a dipole correction. Its k-mesh is 2×2 shifted for structures and 3×3 for energies, which are extrapolated from a Gaussian smearing of 0.2 eV. Each energy had a search for lower electronic states. rev-vdW-DF2's also tested for a magnet, and the other methods have spin only where it found one. Wavenumbers are with the slab held still, so by the reduced mass the stretch of a bond to one of its atoms is too low, by up to about half where that atom is much the lighter. Reactants and products are each at their lowest found, and apart, from runs that aren't among those timed here. Atoms count as bonded within 1.22 times the sum of their covalent radii plus 0.1 Å, and hollows of different stacking aren't told apart.", "search": "The learned potential PET-MAD began 18 scans and 40 guesses with the bonds half made, and refined the lowest, which it also tried at 24 other places. Another learned potential climbed from 32 copies of the lowest tops. DFT tried 3 of the lowest paths, and a lower one may exist. Moves between sites and conformers are taken to be faster than the step. One calculator jumped between all these structures, which is the likely cause of any warning on its trajectory's energy.", "known_errors": ["Against 15 barriers of small molecules on Ru, Rh, Ir and NiAl, derived from measurements (three are those of functionals that match molecular beams, one of them RPBE), the mean absolute error was 0.41 eV (46% of the mean size) in rev-vdW-DF2, 0.50 (55%) in r²SCAN+rVV10, 0.35 (39%) in optB88-vdW and 0.16 (18%) in RPBE. On average rev-vdW-DF2 put the 7 from the gas 0.56 eV (77%) too low, the 5 splittings on the surface 0.29 eV (31%) too low and the 3 recombinations 0.28 eV (22%) too high. In rev-vdW-DF2, 29 differences between them of over 0.2 eV (0.87 on average) were 58% off, and 86% had the right sign. So rev-vdW-DF2 missed our pass mark (0.2 eV and 25%, with differences under 50% off and 85% right in sign). RPBE met it. Trends between faces are barely tested. No measured case had a halogen, a precursor or a large ligand, or was on Mo or a silicide.", "A random 162 steps were searched again on PET-MAD alone, about three times as hard and from another seed. In rev-vdW-DF2 its top was over 0.1 eV lower (about 14% of a typical barrier) in 24, and that much higher in 11. Only 10 of the lower ones were converged saddles that lead to the products, and those were at most 0.5 eV lower.", "As a test of the program alone, VASP made r²SCAN+rVV10 single points on the same structures for 1099 steps of smaller fragments without spin. Its barriers differed from our DFT code's by a mean 0.004 eV (0.6% of their mean size), and by at most 0.03."], "outcome": "The top is a saddle that was converged on DFT's forces, with a negative curvature along its mode. DFT relaxations from its two sides gave the structures before and after it. Those could stop at 0.05 eV/Å, so either may be a shelf and no true minimum.", "top_above_the_reactants_eV": {"rev-vdW-DF2": 2.01, "r²SCAN+rVV10": 2.19, "optB88-vdW": 2.04, "RPBE": 2.02, "range": "0.18 eV, 9% of their mean size (0.18 eV without RPBE)"}, "reaction_energy_eV": {"rev-vdW-DF2": 0.25, "r²SCAN+rVV10": 0.15, "optB88-vdW": 0.31, "RPBE": 0.25, "range": "0.16 eV, 67% of their mean size (0.16 eV without RPBE)", "signs": "agree"}, "rates": {"about": "By transition-state theory, at kT/h over the highest in free energy of the top and the two sides, with no tunnelling, diffusion or count of equivalent paths. Where two fragments meet, a constant is per site, and is to be multiplied by both coverages. The adsorbate's atoms vibrate harmonically on a rigid slab, with imaginary modes and those under 50 cm⁻¹ raised to that, which understates the entropy of what is loosely bound.", "°C": [200, 300, 400], "forward": {"rev-vdW-DF2_zero_point_change_to_the_top_eV": -0.12, "rev-vdW-DF2_prefactor_over_the_top_at_300_°C_per_s": "1.6e+13", "log10_rate_constant_per_s": {"rev-vdW-DF2": [-7.0, -3.4, -0.8], "r²SCAN+rVV10": [-8.9, -4.9, -2.2], "optB88-vdW": [-7.3, -3.6, -1.0], "RPBE": [-7.1, -3.5, -0.9], "range": [1.9, 1.5, 1.4], "range_without_RPBE": [1.9, 1.5, 1.4]}}, "backward": {"rev-vdW-DF2_zero_point_change_to_the_top_eV": -0.01, "rev-vdW-DF2_prefactor_over_the_top_at_300_°C_per_s": "5.9e+12", "log10_rate_constant_per_s": {"rev-vdW-DF2": [-5.8, -2.6, -0.3], "r²SCAN+rVV10": [-8.8, -5.0, -2.3], "optB88-vdW": [-5.5, -2.3, 0.0], "RPBE": [-5.9, -2.6, -0.3], "range": [3.3, 2.7, 2.3], "range_without_RPBE": [3.3, 2.7, 2.3]}}}, "in_rev-vdW-DF2": {"apart": {"CHCHC*": "C to 2 Mo and 2 Si; C to 1 Mo; C to 1 Mo and 1 Si", "CH*": "C to 2 Mo and 2 Si", "CHC*": "C to 1 Mo and 2 Si (×2)"}, "along_the_path": {"before": {"eV_against_the_top_on_the_structures_mesh": -1.77, "parting_C2–C4_Å": 1.42, "bonded": "C to 1 Mo and 2 Si; C to 1 Mo; C to 1 Mo and 1 Si"}, "top": {"eV_against_the_top_on_the_structures_mesh": 0.0, "parting_C2–C4_Å": 1.97, "bonded": "C to 1 Mo and 2 Si (×2); C to 1 Mo"}, "after": {"eV_against_the_top_on_the_structures_mesh": -0.88, "parting_C2–C4_Å": 2.96, "bonded": "C to 1 Mo and 2 Si; C to 1 Mo; C to 2 Mo and 2 Si"}}, "at_the_top": {"bonds_to_the_slab_Å": {"C1–Si(s)": [1.87, 2.05], "C1–Mo(s)": [2.23], "C2–Mo(s)": [2.1], "C4–Si(s)": [1.88, 1.98], "C4–Mo(s)": [2.26]}, "own_bonds_Å": {"C1–C2": 1.39, "C2–H3": 1.09, "C4–H5": 1.1}, "bader_charge_e": -2.79, "bader_charges_e": {"C1": -1.29, "C2": -0.24, "H3": 0.09, "C4": -1.44, "H5": 0.09}, "work_function_eV": {"clean": 4.45, "with_it": 4.27}, "d_band_centre_of_the_bonded_atoms_when_clean_eV": -0.11, "largest_move_of_a_slab_atom_Å": 0.24, "wavenumbers_cm-1": "500i 228 329 406 482 486 535 591 636 736 868 989 1225 3025 3100", "structure_Å": "C1 0.00 0.00 1.30; C2 0.20 1.23 1.90; H3 0.54 1.56 2.88; C4 -0.88 2.71 1.16; H5 -1.03 3.15 2.15; Si(s) 1.39 -0.89 0.09; Si(s) -1.27 -0.51 0.02; Mo(s) 0.62 1.60 -0.13; Si(s) -2.24 1.97 0.10; Si(s) -0.19 4.18 0.02"}}, "run_times": ["a search for a fragment's poses with the learned potential PET-MAD (89 atoms): 612 s on 16 vCPUs (Intel Xeon).", "a search for a step's saddles with the learned potential PET-MAD (89 atoms): 822 s on 16 vCPUs (AMD EPYC).", "rev-vdW-DF2 search for a saddle and its ends in our DFT code, with the learned potential PET-MAD choosing the steps, 2 runs (89 atoms): 512 to 1,409 s each on 16 vCPUs (AMD EPYC, Intel Xeon).", "rev-vdW-DF2 relaxation of a slab in our DFT code (84 atoms): 23 s on 16 vCPUs (AMD EPYC).", "rev-vdW-DF2 single point on a slab in our DFT code, with a search for lower electronic states, 3 runs (84 to 89 atoms): 35 to 324 s each on 16 vCPUs (AMD EPYC, Intel Xeon).", "r²SCAN+rVV10 single point on a slab in our DFT code, with a search for lower electronic states, 2 runs (84 to 89 atoms): 155 to 251 s each on 16 vCPUs (AMD EPYC, Intel Xeon).", "optB88-vdW single point on a slab in our DFT code, with a search for lower electronic states, 2 runs (84 to 89 atoms): 63 to 91 s each on 16 vCPUs (AMD EPYC, Intel Xeon).", "RPBE single point on a slab in our DFT code, with a search for lower electronic states, 2 runs (84 to 89 atoms): 33 to 101 s each on 16 vCPUs (AMD EPYC, Intel Xeon).", "searches for saddles and their ends with a learned potential, and not DFT (89 atoms): 13 s on one shared H100.", "rev-vdW-DF2 force constants of an adsorbate by finite differences in our DFT code (89 atoms): 521 s on 16 vCPUs (AMD EPYC)."]}